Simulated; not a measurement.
{"material": "ZrO2 with Ba on 3.12% of the cation sites and compensating vacancies on 1.56% of the O sites, as a (111) film at -2% biaxial strain", "series": ["Fluorite oxides with 1 Ba on cation sites and 1 anion vacancy, in a cell of 32 formula units, as a (111) film at -2% strain: the host changes", "ZrO2 with 1 X on cation sites and 1 anion vacancy, in a cell of 32 formula units, as a (111) film at -2% strain: the element X changes", "ZrO2 with 1 Ba on cation sites and 1 anion vacancy, in a cell of 32 formula units, as a (111) film: the strain changes", "ZrO2 with n Ba on cation sites and n anion vacancies, in a cell of 32 formula units, as a (111) film at -2% strain: the number n changes"], "method": "Plane-wave PAW DFT in our DFT code, with static nuclei, in a neutral periodic cell of 32 formula units, Zr31BaO63. Structures were searched with the learned potential PET-MAD, which also proposed the steps, and relaxed on r²SCAN+rVV10's forces at the k-point (¼, ¼, ¼). Values in r²SCAN, PBEsol and LDA are each relaxed again in that functional, on its own lattice, and HSE06's are single points on the r²SCAN+rVV10 structures. Energies, gaps and charges are taken on four k-points that include Γ, after a search for lower electronic states, which also tries spin in the main method, and in the others if the gap is narrow. A gap is between the last filled and the first empty level there, a defect's included. The smooth cutoff is centred at 570 eV, or 510 eV in HSE06. The film is a bulk cell with no surfaces, whose plane is held at this strain from the same composition's stress-free polar phase (positive is tensile). It can stretch and shear out of that plane. The polar phase's long axis is a, its polar and spacer layers alternate along b, and its polar axis is c. Space groups are those of the pure oxides. The starting state was tested for a plateau by relaxing its atoms further, towards 0.001 eV/Å, and then its cell if they moved, and any fall of over 0.5 meV per formula unit was kept. The reversed states and any minimum on a route weren't tested so. The cations are in one fixed quasi-random arrangement. Coordinations are Hoppe's effective ones, with their weighted bond lengths. The dopants' and vacancies' sites aren't searched again in the reversed state, so it can differ in energy. Uniform reversal is a climbing elastic band on which the rows of anions along c are held in step, as is the ions' net shift along a and b. The atoms are otherwise free. A barrier is its top over the starting state. That top wasn't tested for a second unstable direction, so a lower way may lie beside it. The polarisation is half the charge that a reversal moves along c, by Berry phases. Those phases, and the images' and the reversed state's energies, are at (¼, ¼, ¼). The steepest slope is the field along c at which the band's own path would run downhill throughout. Nothing is relaxed in a field, so it only estimates the intrinsic coercive field. Real films switch by nuclei and moving walls, at lower fields. The free path holds no atoms, and its barrier depends on the cell's size. It was searched with PET-MAD, on which its way between the saddles rests. The other methods have only the saddle that is highest in the main one.", "known_errors": ["The checks against measurements give mean differences, for r²SCAN+rVV10 unless another method is named. Our marks were set beforehand. A value's is in brackets, and changes between compositions or stresses have to be within 50% of their size, with 80% going the right way.", "The polarisation by the tetragonal route, against spontaneous ones inferred from Y-doped HfO2 films: 12% off on 3 values (mark 20%). This met our marks.", "That polarisation, against √3 times the remanent one of (111) HfO2 films with Ce, Y or Zr: 2.1 times as large on 5 values (mark 20%); the changes are 46% off; 2 of 2 go the right way. This missed our marks. A remanent value counts only the part of a film that is polar and switches.", "The steepest slope of a uniform reversal's energy against its polarisation, on the route where it's least, against the coercive fields along c of (111) HfO2 films with Ce, Y or Zr: 7.7 times as large on 5 values (mark 50%). This missed our marks. Films switch by nuclei and moving walls.", "Barriers have no measured values. Other dopants weren't checked, nor the effects of vacancies or strain.", "VASP's r²SCAN+rVV10 differs by 4% on 22 barriers (of 74 meV per formula unit on average).", "In undoped crystals, on 24 barriers (of 106 meV per formula unit on average), the differences from the RPA are 5% for r²SCAN+rVV10, 7% for r²SCAN, 5% for PBEsol, 9% for LDA and 12% for HSE06.", "The free path is searched twice, the second time harder, and the lower sound one is kept. ", "Our DFT code warns that the Berry phases' mesh is coarse, but 2×2×4 k-points changed 15 polarisations by 0.3% at most.", "Another quasi-random arrangement of the dopants changed 48 uniform barriers by 11% on average, and 37 meV per formula unit at most."], "doubts": ["Some of these results are doubtful; see the notes after them."], "starting_state": {"r²SCAN+rVV10": {"a_b_c_A": [5.245, 5.025, 5.07], "angles_deg": [88.6, 88.7, 88.6], "volume_per_cation_site_A3": 33.38, "by_element": {"Ba": {"coordination": 6.9, "bond_A": 2.585, "bader_charge_e": 1.52}, "Zr": {"coordination": 6.6, "bond_A": 2.13, "bader_charge_e": 2.68}, "O": {"coordination": 3.3, "bond_A": 2.13, "bader_charge_e": -1.34}}, "mean_anion_shifts_from_fluorite_A": {"tetragonal_along_a": 0.353, "polar_along_c": 0.31, "antipolar_along_c": 0.306}, "mean_stress_in_the_plane_GPa": -8.0}, "gap_eV": {"r²SCAN+rVV10": 4.19, "HSE06": 5.27}}, "uniform_reversal": {"by the tetragonal structure": {"motion": "The threefold oxygens go back through their fluorite sites, and the same layers end polar.", "no_band_to_a_reversed_state": "In r²SCAN+rVV10 the reversed state relaxed to a structure nearer to the tetragonal phase. It ended 0.33 Å rms from the pure tetragonal phase, with 2 atoms over 0.7 Å from its sites, and 23% of the way to the monoclinic phase.", "r²SCAN+rVV10": {"tetragonal_minimum": "a distorted one, in which only 7% of the Hf and Zr that could have eight bonds keep them", "anions'_mean_travel_against_the_cations_A": 0.369, "effective_charge_of_an_anion_over_that_travel_e": -1.97, "images": {"charge_switched_uC_per_cm2": [0.0, 8.8, 19.3, 31.6, 47.4, 60.8, 68.6], "energy_meV_per_formula_unit": [0.0, 10.9, 32.2, 41.8, 31.1, 17.0, 10.6], "largest_force_left_eV_per_A": 0.03}}, "top": {"r²SCAN+rVV10": {"a_b_c_A": [5.287, 5.066, 5.094], "angles_deg": [87.9, 87.9, 87.7], "volume_per_cation_site_A3": 34.04, "by_element": {"Ba": {"coordination": 6.8, "bond_A": 2.56, "bader_charge_e": 1.53}, "Zr": {"coordination": 6.3, "bond_A": 2.122, "bader_charge_e": 2.68}, "O": {"coordination": 3.2, "bond_A": 2.124, "bader_charge_e": -1.34}}, "mean_anion_shifts_from_fluorite_A": {"tetragonal_along_a": 0.321, "polar_along_c": 0.138, "antipolar_along_c": 0.136}, "mean_stress_in_the_plane_GPa": -6.0}, "gap_eV": {"r²SCAN+rVV10": 4.3, "HSE06": 5.39}}}, "with the layers changing roles": {"motion": "The spacer layers turn polar as the polar ones turn into spacers. Halfway is the Pbcn structure, or the tetragonal one where the antipolar shift vanishes.", "barrier_meV_per_formula_unit": {"r²SCAN+rVV10": 47.3, "HSE06": 36.2}, "polarisation_uC_per_cm2": {"r²SCAN+rVV10": 50.8}, "steepest_slope_as_a_field_there_and_back_MV_per_cm": {"r²SCAN+rVV10": [7.9, 4.3]}, "reversed_state's_energy_meV_per_formula_unit": {"r²SCAN+rVV10": 42.6}, "antipolar_shift_near_halfway_A": {"r²SCAN+rVV10": 0.04}, "r²SCAN+rVV10": {"polarisation_normal_to_the_film_uC_per_cm2": 30.3, "anions'_mean_travel_against_the_cations_A": 0.545, "effective_charge_of_an_anion_over_that_travel_e": -1.97, "images": {"charge_switched_uC_per_cm2": [0.0, 9.8, 20.6, 32.1, 43.3, 52.7, 57.4, 58.5, 65.6, 74.8, 84.5, 92.6, 101.6], "energy_meV_per_formula_unit": [0.0, 9.4, 26.3, 33.4, 30.1, 23.8, 20.4, 22.5, 28.7, 41.3, 47.4, 45.4, 42.6], "largest_force_left_eV_per_A": 0.05}}, "top": {"r²SCAN+rVV10": {"a_b_c_A": [5.261, 5.069, 5.11], "angles_deg": [87.7, 88.1, 88.0], "volume_per_cation_site_A3": 34.0, "by_element": {"Ba": {"coordination": 6.7, "bond_A": 2.544, "bader_charge_e": 1.54}, "Zr": {"coordination": 6.3, "bond_A": 2.122, "bader_charge_e": 2.68}, "O": {"coordination": 3.2, "bond_A": 2.124, "bader_charge_e": -1.34}}, "mean_anion_shifts_from_fluorite_A": {"tetragonal_along_a": 0.321, "polar_along_c": -0.138, "antipolar_along_c": 0.164}, "mean_stress_in_the_plane_GPa": -6.5}, "gap_eV": {"r²SCAN+rVV10": 4.2, "HSE06": 5.29}}}, "across the cation planes": {"motion": "The threefold oxygens go on through a plane of cations, by the Pbcm structure. That moves charge the opposite way to the other two routes.", "barrier_meV_per_formula_unit": {"r²SCAN+rVV10": 108.8, "r²SCAN": 120.0, "PBEsol": 112.4, "LDA": 109.8, "HSE06": 137.2}, "polarisation_uC_per_cm2": {"r²SCAN+rVV10": 60.5, "r²SCAN": 62.4, "PBEsol": 61.1, "LDA": 60.7}, "steepest_slope_as_a_field_there_and_back_MV_per_cm": {"r²SCAN+rVV10": [13.3, 15.2], "r²SCAN": [14.1, 16.1], "PBEsol": [14.2, 16.7], "LDA": [14.6, 18.0]}, "reversed_state's_energy_meV_per_formula_unit": {"r²SCAN+rVV10": -5.6, "r²SCAN": -5.0, "PBEsol": -5.1, "LDA": -5.8}, "r²SCAN+rVV10": {"polarisation_normal_to_the_film_uC_per_cm2": 36.1, "anions'_mean_travel_against_the_cations_A": 0.631, "effective_charge_of_an_anion_over_that_travel_e": -2.03, "images": {"charge_switched_uC_per_cm2": [0.0, 8.2, 19.3, 32.2, 46.5, 62.1, 77.5, 91.0, 103.0, 113.1, 121.0], "energy_meV_per_formula_unit": [0.0, 7.0, 31.1, 66.7, 97.4, 108.8, 95.9, 62.4, 25.0, 1.1, -5.6], "largest_force_left_eV_per_A": 0.04}}, "top": {"r²SCAN+rVV10": {"a_b_c_A": [5.257, 4.99, 5.03], "angles_deg": [89.4, 89.0, 88.9], "volume_per_cation_site_A3": 32.98, "by_element": {"Ba": {"coordination": 7.1, "bond_A": 2.61, "bader_charge_e": 1.52}, "Zr": {"coordination": 6.1, "bond_A": 2.118, "bader_charge_e": 2.67}, "O": {"coordination": 3.0, "bond_A": 2.109, "bader_charge_e": -1.34}}, "mean_anion_shifts_from_fluorite_A": {"tetragonal_along_a": 0.367, "polar_along_c": 0.627, "antipolar_along_c": 0.627}, "mean_stress_in_the_plane_GPa": -5.2}, "gap_eV": {"r²SCAN+rVV10": 3.96, "HSE06": 5.02}}}}, "easiest_uniform_route": {"r²SCAN+rVV10": "with the layers changing roles", "HSE06": "with the layers changing roles"}, "lowest_free_path_found": {"search": "PET-MAD relaxed 8 paths, towards 2 reversed states. The one that was kept, by its r²SCAN+rVV10 top, began as the route across the cation planes, taken by single rows of oxygen. It has 6 high summits in PET-MAD, of which r²SCAN+rVV10 refined 1.", "barrier_meV_per_formula_unit": {"r²SCAN+rVV10": 26.2, "r²SCAN": 26.2, "PBEsol": 24.0, "LDA": 26.7, "HSE06": 28.3}, "PET-MAD": {"deepest_well_on_the_way_under_both_polar_states_meV_per_formula_unit": 14}, "r²SCAN+rVV10": {"barrier_eV_per_cell": 0.84, "barrier_over_the_lowest_uniform_one": 0.55, "rows_of_oxygen_at_the_top": {"under a fifth of the way": 5, "on their way": 3, "over four fifths of the way": 0}}, "top": {"r²SCAN+rVV10": {"a_b_c_A": [5.223, 5.047, 5.113], "angles_deg": [87.9, 88.4, 88.6], "volume_per_cation_site_A3": 33.65, "by_element": {"Ba": {"coordination": 6.9, "bond_A": 2.587, "bader_charge_e": 1.52}, "Zr": {"coordination": 6.5, "bond_A": 2.131, "bader_charge_e": 2.68}, "O": {"coordination": 3.3, "bond_A": 2.129, "bader_charge_e": -1.34}}, "mean_anion_shifts_from_fluorite_A": {"tetragonal_along_a": 0.343, "polar_along_c": 0.422, "antipolar_along_c": 0.423}, "mean_stress_in_the_plane_GPa": -5.6}, "gap_eV": {"r²SCAN+rVV10": 4.2, "HSE06": 5.28}}}, "changes": {"from": "ZrO2 with Ba on 3.12% of the cation sites and compensating vacancies on 1.56% of the O sites, as a (111) film at 0% biaxial strain", "the barrier to uniform reversal with the layers changing roles, in meV per formula unit": {"r²SCAN+rVV10": -7.1, "HSE06": -13.1, "methods_agree_on_the_sign": "yes among these, but there is no value in r²SCAN, PBEsol and LDA"}, "the barrier to uniform reversal across the cation planes, in meV per formula unit": {"r²SCAN+rVV10": -17.5, "r²SCAN": -16.9, "PBEsol": -17.3, "LDA": -19.0, "HSE06": -18.0, "methods_agree_on_the_sign": "yes"}, "the barrier on the lowest free path found, in meV per formula unit": {"r²SCAN+rVV10": -19.8, "r²SCAN": -20.2, "PBEsol": -19.3, "LDA": -20.3, "HSE06": -21.6, "methods_agree_on_the_sign": "yes"}, "the polarisation that reverses across the cation planes, in μC/cm²": {"r²SCAN+rVV10": -2.9, "r²SCAN": -2.4, "PBEsol": -2.4, "LDA": -2.5, "methods_agree_on_the_sign": "yes"}}, "r²SCAN+rVV10_structure_at_the_top_with_the_layers_changing_roles": {"cell_A": [[10.518, 0.213, 0.201], [0.147, 10.135, 0.201], [0.147, 0.213, 10.217]], "fractional_positions": {"Ba": "0.9828 0.9775 0.9999", "Zr": "0.0107 0.9965 0.5369; 0.9844 0.2511 0.2724; 0.9867 0.2669 0.7844; 0.0153 0.5001 0.0380; 0.0072 0.4852 0.5236; 0.9849 0.7640 0.2854; 0.0124 0.7268 0.7509; 0.2308 0.9952 0.2785; 0.2521 0.0066 0.7728; 0.2637 0.2561 0.0375; 0.2584 0.2563 0.5267; 0.2391 0.5008 0.2802; 0.2495 0.4981 0.7885; 0.2689 0.7630 0.0361; 0.2600 0.7607 0.5312; 0.5187 0.9996 0.0249; 0.5061 0.9909 0.5308; 0.4845 0.2537 0.2743; 0.4844 0.2538 0.7733; 0.5085 0.5003 0.0283; 0.5025 0.4882 0.5281; 0.4856 0.7588 0.2800; 0.4928 0.7408 0.7658; 0.7362 0.0035 0.2859; 0.7459 0.0253 0.7636; 0.7602 0.2687 0.0397; 0.7607 0.2666 0.5349; 0.7380 0.5009 0.2911; 0.7513 0.5180 0.7888; 0.7542 0.7461 0.0425; 0.7608 0.7659 0.5406", "O": "0.1667 0.1160 0.1309; 0.0697 0.1023 0.3727; 0.1735 0.0948 0.6000; 0.0966 0.1165 0.8379; 0.1096 0.3691 0.1598; 0.1414 0.3674 0.4047; 0.1083 0.3615 0.6503; 0.1484 0.3647 0.9054; 0.1755 0.6028 0.1193; 0.0763 0.6063 0.3755; 0.1528 0.6145 0.6373; 0.0972 0.6074 0.8824; 0.1213 0.8506 0.1646; 0.1342 0.8630 0.4087; 0.1173 0.8658 0.6526; 0.1738 0.8601 0.8897; 0.4266 0.1531 0.1159; 0.3214 0.1525 0.3625; 0.4082 0.1367 0.6312; 0.3379 0.1415 0.8809; 0.3583 0.3914 0.1525; 0.3917 0.3869 0.4039; 0.3534 0.3820 0.6525; 0.4008 0.3856 0.9019; 0.4206 0.6493 0.1302; 0.3238 0.6490 0.3748; 0.4031 0.6327 0.6291; 0.3509 0.6339 0.8829; 0.3607 0.8984 0.1494; 0.3863 0.8894 0.4041; 0.3659 0.8780 0.6500; 0.4289 0.8793 0.8990; 0.6692 0.1086 0.1247; 0.5693 0.1003 0.3705; 0.6536 0.1173 0.6123; 0.5889 0.1178 0.8691; 0.6067 0.3659 0.1542; 0.6388 0.3645 0.4064; 0.6072 0.3708 0.6560; 0.6511 0.3901 0.9068; 0.6624 0.6015 0.1343; 0.5743 0.6067 0.3792; 0.6519 0.6233 0.6399; 0.6062 0.6401 0.8965; 0.6027 0.8603 0.1491; 0.6378 0.8621 0.4081; 0.6169 0.8767 0.6634; 0.7149 0.9052 0.9213; 0.9081 0.1626 0.1286; 0.8195 0.1518 0.3764; 0.9061 0.1430 0.6328; 0.8319 0.1617 0.8739; 0.8562 0.4016 0.1567; 0.8910 0.3856 0.4063; 0.8555 0.3928 0.6571; 0.8988 0.4043 0.9073; 0.9229 0.6539 0.1244; 0.8227 0.6485 0.3823; 0.9075 0.6362 0.6227; 0.8509 0.6687 0.8737; 0.8403 0.8721 0.1751; 0.8871 0.8918 0.4183; 0.8716 0.8836 0.6756"}}, "notes_on_the_results": {"doubts": ["In r²SCAN, the reversed state of the route with the layers changing roles relaxed to a structure nearer to the tetragonal phase. It ended 0.34 Å rms from the pure tetragonal phase, with 2 atoms over 0.7 Å from its sites, and 23% of the way to the monoclinic phase.", "In PBEsol, the reversed state of the route with the layers changing roles relaxed to a structure nearer to the tetragonal phase. It ended 0.35 Å rms from the pure tetragonal phase, with 3 atoms over 0.7 Å from its sites, and 23% of the way to the monoclinic phase.", "In LDA, the reversed state of the route with the layers changing roles relaxed to a structure nearer to the tetragonal phase. It ended 0.20 Å rms from the pure tetragonal phase, with 1 atom over 0.7 Å from its sites, and 9% of the way to the antipolar phase."]}, "run_times": ["tighter r²SCAN+rVV10 relaxations of the phases in our DFT code, 5 runs (95 atoms): 93 to 177 s each on 8 vCPUs (Intel Xeon).", "one route's r²SCAN+rVV10 relaxations and elastic bands in our DFT code, with starts and steps from PET-MAD, 3 runs (95 atoms): 719 to 1,136 s each on 8 vCPUs (AMD EPYC, Intel Xeon).", "a search for paths with PET-MAD, and its r²SCAN+rVV10 saddles in our DFT code, 2 runs (95 atoms): 790 to 1,562 s each on 16 vCPUs (Intel Xeon).", "r²SCAN+rVV10 single points in our DFT code, with a search for lower electronic states and Bader charges (95 atoms): 1,490 s on 8 vCPUs (Intel Xeon).", "the phases, bands and saddle relaxed again in r²SCAN, in our DFT code, with steps from PET-MAD (95 atoms): 655 s on 8 vCPUs (AMD EPYC).", "tighter r²SCAN relaxations of the phases in our DFT code (95 atoms): 198 s on 8 vCPUs (Intel Xeon).", "r²SCAN single points in our DFT code, with a search for lower electronic states (95 atoms): 590 s on 8 vCPUs (Intel Xeon).", "the phases, bands and saddle relaxed again in PBEsol, in our DFT code, with steps from PET-MAD (95 atoms): 1,006 s on 8 vCPUs (Intel Xeon).", "tighter PBEsol relaxations of the phases in our DFT code (95 atoms): 318 s on 8 vCPUs (Intel Xeon).", "PBEsol single points in our DFT code, with a search for lower electronic states (95 atoms): 131 s on 8 vCPUs (Intel Xeon).", "the phases, bands and saddle relaxed again in LDA, in our DFT code, with steps from PET-MAD (95 atoms): 1,593 s on 8 vCPUs (Intel Xeon).", "tighter LDA relaxations of the phases in our DFT code (95 atoms): 91 s on 8 vCPUs (AMD EPYC).", "LDA single points in our DFT code, with a search for lower electronic states (95 atoms): 80 s on 8 vCPUs (AMD EPYC).", "HSE06 single points in our DFT code, with a search for lower electronic states (95 atoms): 1,531 s on 16 vCPUs (AMD EPYC).", "r²SCAN+rVV10 single points in our DFT code, with a search for lower electronic states and Berry phases (95 atoms): 1,084 s on 8 vCPUs (AMD EPYC).", "r²SCAN single points in our DFT code, with a search for lower electronic states and Berry phases (95 atoms): 502 s on 8 vCPUs (Intel Xeon).", "PBEsol single points in our DFT code, with a search for lower electronic states and Berry phases (95 atoms): 152 s on 8 vCPUs (Intel Xeon).", "LDA single points in our DFT code, with a search for lower electronic states and Berry phases (95 atoms): 189 s on 8 vCPUs (Intel Xeon).", "HSE06 single points in our DFT code, with a search for lower electronic states (95 atoms): 12 s on one H100."]}